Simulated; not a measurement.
{"formula": "TaNb2Sn", "space_group": "P4_2/mmc", "property": "Mössbauer parameters", "of": {"nucleus": "119Sn"}, "method": {"name": "r²SCAN", "program": "dft", "known_error": "In our tests its isomer shifts missed 27 measured ones by 0.12 mm/s on average, and its splittings were typically a quarter off, and too large for tin(II)."}, "notes": ["The parameters are for atoms at rest. Velocities are for the γ ray of 23.87 keV. The splitting has the sign of eQVzz, for the excited level's tabulated quadrupole moment Q of −132 mb (Stone, IAEA, INDC(NDS)-0833, 2021).", "The isomer shift is against CaSnO₃ or SnO₂, from the density at the nucleus by a straight line that is fitted to the measured shifts of 27 sites. How well it ranks similar crystals hasn't been tested.", "Spin–orbit coupling is left out, which can move the gradients at and beside Ta and Sn. In our tests it moved some heavy elements' by next to nothing, and Bi's in Bi₂Se₃ by over half."], "structure": {"cell": {"a": 5.257, "c": 5.386}, "sites": [["Ta", "2e", 0, 0, 0.25], ["Nb", "4k", 0.2416, 0.5, 0.5], ["Sn", "2c", 0, 0.5, 0]], "relaxed_in": "r²SCAN", "starting_structure": "a calculated one from the Open Quantum Materials Database"}, "values": {"sites": {"Sn": {"isomer_shift_mm_per_s": 1.34, "quadrupole_splitting_mm_per_s": -0.19, "Vzz_1e21_V_per_m2": 2.31, "asymmetry": 0.1, "Vzz_axis": "along c"}}}, "ground_state": {"method": "r²SCAN", "program": "dft", "energy_above_hull_meV_per_atom": 0, "magnetic_order": "none"}, "notes_on_the_results": {"notes": ["By Löwdin's projections, Sn's valence shell holds 1.20 s and 3.05 p electrons, of which the p orbital along the axis of Vzz holds 0.99 electrons, and the two across it 1.03 each on average. These counts move charge from anions to cations, so they compare only between sites with like neighbours, and to about 0.03 electron. In our tests an imbalance of under 0.2 electron followed the gradient poorly. In a few test crystals an s electron was worth about +3.6 mm/s of shift, and a p electron −0.4."]}, "run_times": {"this_property": ["r²SCAN single point with electric field gradients (8 atoms, 2,560 k-points): 20 s on 16 vCPUs (AMD EPYC).", "r²SCAN single point with electric field gradients (8 atoms, 1,152 k-points): 22 s on 4 vCPUs (AMD EPYC).", "r²SCAN single point (8 atoms, 588 k-points): 19 s on 4 vCPUs (AMD EPYC).", "Together these used 8.1 vCPU-minutes."]}}